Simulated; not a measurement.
{"formula": "TiGe", "space_group": "Pnma", "property": "surface energy and work function", "of": {"face": "(1 0 0)", "termination": "Ti, with Ge at 0.85 Å beneath it as cut"}, "method": {"name": "r²SCAN on a slab", "program": "dft", "known_error": "In our r²SCAN tests, work functions were 0.2 eV too low on average and up to 0.7 (37 faces of 16 crystals), and five elements' mean surface energies within 21% of measurement; compounds' are untested."}, "notes": ["The surface stress is rough: in our test on one face of a metal, it went from 0.8 to 1.9 N/m with the mesh and the thickness.", "The cut breaks 31.5 Ti–Ge (2.61 to 2.91 Å) and 21.0 Ti–Ti (3.31 Å) bonds per nm², for the two new faces together.", "The slab is bare and stoichiometric. A learned potential (PET-OMat) chose its cut and starting positions, from which r²SCAN relaxed it. A reconstruction may have been missed, and no other thickness was tried."], "structure": {"cell": {"a": 6.689, "b": 3.732, "c": 5.108}, "sites": [["Ti", "4c", 0.1772, 0.25, 0.1341], ["Ge", "4c", 0.0503, 0.25, 0.6594]], "relaxed_in": "r²SCAN", "starting_structure": "a calculated one, made by putting other elements into a structure from the Materials Project or the Crystallography Open Database and relaxing it with the learned potential PET-OMat", "slab": {"atoms": 16, "thickness_A": 13.4, "surface_cell": {"a": 3.73, "b": 5.11, "gamma": 90.0}}}, "values": {"surface_energy_J_per_m2": 2.0, "work_function_eV": 3.13, "tensile_surface_stress_averaged_over_directions_N_per_m": -1.0, "outer_atoms_move_out_from_slab_middle_A": {"Ti": -0.45}}, "ground_state": {"method": "r²SCAN", "program": "dft", "energy_above_hull_meV_per_atom": 35, "magnetic_order": "none"}, "notes_on_the_results": {"notes": ["Another cut of this face gives 2.12 J/m²."]}, "run_times": {"this_property": ["The learned potential PET-OMat, first guess at the structure, which DFT may not use (8 atoms): 12 s on 4 vCPUs (AMD EPYC).", "The learned potential PET-OMat, screening and relaxations of candidate slabs, 3 runs (at most 112 atoms): from 23 s (1 face) to 2.6 min (14 faces) on 16 vCPUs, summing to 3.5 min.", "r²SCAN relaxation in a fixed cell (40 atoms, 32 k-points, cell with vacuum, 5 steps): 4 s on one H100 GPU.", "r²SCAN single point (40 atoms, 66 k-points, cell with vacuum): 4 s on one H100 GPU.", "r²SCAN single point (8 atoms, 1,782 k-points): 38 s on 4 vCPUs (Intel Xeon 6975P-C).", "r²SCAN relaxation in a fixed cell, 3 runs (cell with vacuum, 5 steps): from 27 s to 35 s (both of those: 16 atoms, 80 k-points) on 16 vCPUs (Intel Xeon), summing to 97 s.", "r²SCAN single point, 4 runs: from 14 s (8 atoms, 1,650 k-points) to 43 s (24 atoms, 135 k-points, cell with vacuum) on 16 vCPUs (Intel Xeon), summing to 1.7 min.", "r²SCAN single point (8 atoms, 1,755 k-points): 31 s on 4 vCPUs (Intel Xeon 6975P-C).", "Together these used 1.9 vCPU-hours and 8 s of an H100.", "These runs were for 4 cuts of its faces together."]}}